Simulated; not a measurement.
{"formula": "TiMoNi6", "space_group": "Pmm2", "property": "relaxed structure and formation energy", "method": {"name": "r²SCAN", "program": "dft", "known_error": "On alloys and other crystals with few anions or none in our tests, it missed measured formation enthalpies by 0.05 eV per atom and volumes by 1.5% on average. Its competing phases and elements may have used any of our builds. Put on one zero, their energies agreed within 0.13 meV per atom in nine of ten, but about one magnetic run in fifty ended in another state."}, "notes": ["A learned potential took the relaxation's first steps, and DFT finished it. No distortion of lower symmetry was looked for, except any that an order of spins or orbitals brings, so the crystal may be unstable against one.", "The hull is built from a list of measured and predicted phases of these elements, in the same method. Most of those were relaxed by a learned potential and then loosely by DFT, which in a few left the potential's cell as it was.", "In our tests the cohesive energies of 22 transition metals missed by 0.4 eV per atom on average, and a compound carries its elements' errors in proportion.", "The states at the Fermi level are averaged over about 0.1 eV.", "A label such as Ni1 counts that element's sites, in the structure's order.", "The formation energy is relative to ω-Ti (lower in r²SCAN than its usual form), bcc Mo and ferromagnetic fcc Ni.", "Our list of phases has no other structure of this formula, so none was compared."], "structure": {"cell": {"a": 4.146, "b": 4.997, "c": 4.437}, "sites": [["Ti", "1a", 0, 0, 0], ["Mo", "1d", 0.5, 0.5, 0.3056], ["Ni", "1b", 0, 0.5, 0.9815], ["Ni", "1c", 0.5, 0, 0.3344], ["Ni", "2g", 0, 0.2512, 0.492], ["Ni", "2h", 0.5, 0.2525, 0.813]], "relaxed_in": "r²SCAN", "before_relaxation": {"source": "a calculated one, made by putting other elements into a structure from the Materials Project or the Crystallography Open Database and relaxing it with the learned potential PET-OMat", "space_group": "Pmm2", "cell": {"a": 4.175, "b": 5.034, "c": 4.474}, "sites": [["Ti", "1a", 0, 0, 0], ["Mo", "1d", 0.5, 0.5, 0.307], ["Ni", "1b", 0, 0.5, 0.9829], ["Ni", "1c", 0.5, 0, 0.3322], ["Ni", "2g", 0, 0.2518, 0.4911], ["Ni", "2h", 0.5, 0.2522, 0.8139]]}}, "values": {"formation_energy_eV_per_atom": -0.242, "energy_above_hull_meV_per_atom": 18, "cohesive_energy_eV_per_atom": 5.02, "band_gap_eV": 0.0, "states_at_fermi_level_per_eV_per_atom": 0.76, "unenhanced_sommerfeld_coefficient_mJ_per_K2_per_mol_of_atoms": 1.78, "density_g_per_cm3": 8.96, "volume_Å3_per_atom": 11.49, "magnetic_order": "none", "dimensions_of_bonding": 3, "is_polar": true, "nearest_neighbours_Å": {"Ni–Ni": 2.47, "Mo–Ni": 2.5, "Ti–Ni": 2.5}, "neighbours": {"Ti": "12 Ni at 2.50 to 2.58 Å [anticuboctahedron]", "Mo": "12 Ni at 2.50 to 2.57 Å [anticuboctahedron]", "Ni1": "2 Ti at 2.50 Å, 8 Ni (2 at 2.50, 4 at 2.53 and 2 at 2.58 Å) and 2 Mo at 2.52 Å [anticuboctahedron]", "Ni2": "8 Ni (2 at 2.47, 4 at 2.52 and 2 at 2.64 Å), 2 Mo at 2.50 Å and 2 Ti at 2.55 Å [anticuboctahedron]", "Ni3": "8 Ni at 2.49 to 2.58 Å, 2 Ti at 2.52 and 2.58 Å and 2 Mo at 2.55 Å [anticuboctahedron]", "Ni4": "8 Ni at 2.47 to 2.64 Å, 2 Mo at 2.51 and 2.57 Å and 2 Ti at 2.56 Å [anticuboctahedron]"}, "shortest_distances_of_other_pairs_Å": {"Ti–Mo": 3.52}, "lowest_mixture_of_other_formulas": [{"formula": "MoNi3", "space_group": "Pmmn", "share_of_atoms": 0.5, "formation_energy_eV_per_atom": -0.054, "structure_is_from": "the Materials Project"}, {"formula": "TiNi3", "space_group": "P6_3/mmc", "share_of_atoms": 0.5, "formation_energy_eV_per_atom": -0.465, "structure_is_from": "the Materials Project"}], "energy_above_that_mixture_meV_per_atom": 18}, "notes_on_the_results": {"notes": ["No lower state came from starting with parallel or opposed spins."]}, "run_times": {"relaxation_and_ground_state": ["The learned potential PET-OMat, first guess at the structure, which DFT may not use (8 atoms): 8 s on 4 vCPUs (Intel Xeon).", "r²SCAN single point, 14 runs (8 atoms): from 14 s (336 k-points, light settings) to 35 s (896 k-points) on 4 vCPUs (AMD EPYC), summing to 6.1 min.", "r²SCAN relaxation (8 atoms, 420 k-points, 5 steps): 12 s on 16 vCPUs (AMD EPYC).", "r²SCAN single point with band energies (8 atoms, 490 k-points, bands at 390 k-points): 19 s on 16 vCPUs (AMD EPYC).", "Together these used 33 vCPU-minutes."]}}